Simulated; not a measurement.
{"formula": "Sr3Cu2Sc2O5S2", "space_group": "I4/mmm", "property": "quasiparticle band gap", "method": {"name": "G₀W₀ from r²SCAN with the DFT code's correction for the incomplete basis, without phonons or spin–orbit coupling, but for the values that name the coupling", "program": "The DFT code, with the basis correction from", "known_error": "In our tests on 40 compounds of Cu, G₀W₀ from r²SCAN with the basis correction and the self-energy's diagonal alone missed 26 measured band gaps by 0.3 eV on average (by 14% in the median) and by 0.8 at worst, and was too wide in 6 and too narrow in 20. It lay from 0.19 eV below to 0.78 eV above the 14 measured optical gaps, which excitons can lower, and differed from them by 7% in the median. Spin–orbit coupling was included in those tests."}, "notes": ["For the gap with spin–orbit coupling, each band edge is moved as the coupling moves it in r²SCAN.", "Excitons absorb light below this gap: by some tens of meV in a covalent semiconductor, by up to several tenths of an eV in an oxide, and by 1 to 4 eV where molecular ions or separate groups, such as NO₂⁻ or VO₄³⁻, hold them.", "Coordinates of k are in the reciprocal axes of the conventional cell."], "caution": "Some of these results are doubtful; see the notes after them.", "values": {"band_gap_eV": 3.33, "gap_type": "direct, or nearly so", "valence_top_at": "Γ", "conduction_bottom_at": "Γ", "least_direct_gap_eV": 3.33, "numerical_error_eV": 0.25, "quasiparticle_weight_at_valence_top": 0.74, "quasiparticle_weight_at_conduction_bottom": 0.81, "gap_between_the_same_states_in_r²SCAN_eV": 2.26, "gap_between_the_same_states_with_bare_exchange_eV": 11.8, "band_gap_with_spin_orbit_eV": 3.31, "least_direct_gap_with_spin_orbit_eV": 3.31}, "measured": ["Measured: band gap 3.3 eV (polycrystal, 295 K, diffuse reflectance).", "Measured: band gap 3.14 eV (undoped).", "Measured: optical gap 3.1 eV (polycrystal, direct, bulk sample).", "Measured: optical gap 3.1 eV (at an unstated temperature)."], "structure": {"cell": {"a": 4.068, "c": 25.936}, "sites": [["Sr", "2a", 0, 0, 0], ["Sr", "4e", 0, 0, 0.1445], ["Cu", "4d", 0, 0.5, 0.25], ["Sc", "4e", 0, 0, 0.4237], ["O", "2b", 0, 0, 0.5], ["O", "8g", 0, 0.5, 0.0864], ["S", "4e", 0, 0, 0.3009]], "relaxed_in": "r²SCAN", "starting_structure": "a measured one from the Crystallography Open Database"}, "ground_state": {"method": "r²SCAN", "program": "dft", "energy_above_hull_meV_per_atom": 46, "band_gap_eV": 2.26, "magnetic_order": "none"}, "notes_on_the_results": {"notes": ["Other k-points, in another valley or along a flat band, lie so near an edge in energy that whether the gap is direct is too close to tell. Taken at face value, the valence band is 0.05 eV lower at a point near k = (0.12, 0, 1) than at Γ.", "On 49 k-points, with the screening and the empty bands cut off at 100 eV, G₀W₀'s gap is an unconverged 2.82 eV between the final edge states. Extrapolating the mesh, from 25 and 49 points, changes that by −0.01 eV. The DFT code's own correction for the incomplete basis, taken from two further runs on that finer mesh, one without it and one with it and with the program's own choice of bands and screening cutoff, changes it by +0.51 eV. An edge lies between the mesh's points, where the correction is interpolated. The numerical error is about ±0.25 eV, mostly from the basis. The basis's share of that error isn't measured for this crystal, but is taken as 40% of the correction, and at least 0.25 eV.", "The compact d levels of Cu converge very slowly with the basis in GW, so where they form a band edge, the gap rests on the DFT code's correction for that basis, and may be off by a few tenths of an eV.", "As is usual, this G₀W₀ takes only the self-energy's diagonal, and linearises the quasiparticle equation. The weights Z are from the runs without the basis correction.", "The DFT code gives the quasiparticle levels and their correction for the basis, and our own scripts extrapolate them in k-points and interpolate them onto a denser mesh of k-points."]}, "run_times": {"this_property": ["G₀W₀@r²SCAN quasiparticle energies with their ground state (14 atoms, 25 k-points, 553 bands, 100 eV screening cutoff): 18 s on 4 vCPUs (AMD EPYC).", "G₀W₀@r²SCAN quasiparticle energies with their ground state (14 atoms, 49 k-points, 553 bands, 100 eV screening cutoff): 35 s on 16 vCPUs (Intel Xeon).", "r²SCAN single point with band energies (14 atoms, 49 k-points, bands at 14 k-points): 10 s on 4 vCPUs (Intel Xeon).", "G₀W₀@r²SCAN quasiparticle energies without the basis correction, with their ground state (14 atoms, 49 k-points, 553 bands, 100 eV screening cutoff): 62 s on 4 vCPUs (Intel Xeon).", "G₀W₀@r²SCAN quasiparticle energies with the basis correction, with their ground state (14 atoms, 49 k-points, 372 bands, 100 eV screening cutoff): 56 s on 4 vCPUs (Intel Xeon).", "r²SCAN+SOC single point with band energies (14 atoms, 49 k-points, with a search for the band edges over many further k-points): 30 s on 16 vCPUs (Intel Xeon).", "Together these used 27 vCPU-minutes."]}}